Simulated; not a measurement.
{"formula": "Sr2PtAu3In4", "space_group": "P-4m2", "property": "optical response and colour of a metal", "method": {"name": "r²SCAN", "program": "dft", "known_error": "In our tests on 21 metals, its reflectance near 633 nm missed the measured one by 4 percentage points in the median, but by 19 to 28 in copper, TiN and AuAl₂, and in an earlier test by 38 in VN."}, "notes": ["The spectrum is that of independent particles, without local fields or spin–orbit coupling. The free electrons' damping isn't calculated, but taken as 0.1 eV. The transitions between bands are smeared by 0.1 eV, and their lifetimes, which would smooth peaks and dips, are left out.", "A reflectance is a flat surface's at normal incidence, and the colour is that of its mirror reflection in daylight. They and ε are means over polarisations. The film is free-standing and has that mean ε, and the sunlight is AM1.5G. The sphere is far smaller than the wavelength, and a value for a range is a mean over photon energy.", "r²SCAN puts the filled d bands of Au too high, so any transitions from them begin too low, in a true metal by some tenths of an eV.", "The lowest plasmon is taken as the first energy at which ε₁ rises through zero with an ε₂ under 2, or under 5 if that zero is sharp. The strongest peak of energy loss can lie far higher. Over 8 eV ε₁ often grazes zero, so the plasmon can be many eV wide, and another zero could have counted. Its energy hasn't been tested against measurement."], "values": {"unscreened_plasma_energy_of_free_electrons_eV": 4.94, "least_unscreened_plasma_energy_over_polarisations_eV": 3.6, "polarisation_of_plasmon_and_onset": "across c", "lowest_plasmon_eV": 10.82, "interband_onset_eV": null, "reflectance_percent": {"450 nm": 60, "550 nm": 70, "633 nm": 73, "650 nm": 73}, "permittivity_at_633_nm": {"ε1": -15, "ε2": 14}, "interband_ε2": {"0.5 eV": 71, "0.75 eV": 53, "1 eV": 41, "1.25 eV": 26, "1.5 eV": 24, "2 eV": 13, "3 eV": 5.5, "5 eV": 5.2}, "plasmonic_quality_−ε1/ε2_at_633_nm": 1.0, "colour_CIELAB": {"L*": 87, "a*": -2, "b*": 9, "C*": 9}, "sunlight_absorbed_by_an_opaque_piece_percent": 30, "daylight_through_a_10_nm_film_percent": 33, "width_of_hyperbolic_range_eV": 0.0, "absorption_of_a_small_sphere_in_water_um2_per_um3": {"400 to 700 nm": 28, "700 to 1350 nm": 4.2}, "mean_interband_ε2_from_800_to_2500_nm": 41}, "structure": {"cell": {"a": 4.719, "c": 11.083}, "sites": [["Sr", "2g", 0, 0.5, 0.2366], ["Pt", "1a", 0, 0, 0], ["Au", "1b", 0.5, 0.5, 0], ["Au", "2g", 0, 0.5, 0.6367], ["In", "1c", 0.5, 0.5, 0.5], ["In", "1d", 0, 0, 0.5], ["In", "2g", 0, 0.5, 0.8812]], "relaxed_in": "r²SCAN", "starting_structure": "a calculated one from the Alexandria database"}, "ground_state": {"method": "r²SCAN", "program": "dft", "energy_above_hull_meV_per_atom": 41, "magnetic_order": "none"}, "notes_on_the_results": {"notes": ["The free electrons' plasma energy is 4.94 eV (5.5 across c and 3.6 along c). The plasmon is given for light polarised across c, where the crystal conducts best. With the transitions between bands, the lowest plasmon lies at 10.82 eV, where that polarisation's ε₁ rises through zero and ε₂, with the free electrons' part, is 1.1.", "For light polarised across c, the ε₂ of the transitions between bands is already over 1 at 0.3 eV, the lowest energy that is looked at, so no onset is given. A clear window, in which it stays under 1 just above the plasmon, is looked for only where the plasmon lies under 5 eV.", "At 633 nm, depending on the polarisation, it reflects 74% across c and 71% along c, a contrast of 3 points.", "The absorption of a small sphere of it in water has no strong, clear peak between 0.5 and 5 eV, but rises to 82 μm² per μm³ by 5 eV. The sphere's plasmon needs ε₁ near −3.5 and a small ε₂.", "From 3.73 eV to 4.36 eV, ε₁ is negative for one polarisation and positive for another, and that is the widest of several such stretches. But to count as hyperbolic it has to be larger in size than ε₂ in both, and no such range is 0.05 eV wide. Within that stretch it comes nearest at 4.00 eV, where ε is −1.5 + 4.9i across c and 1.2 + 6.2i along c."]}, "run_times": {"this_property": ["r²SCAN single point with independent-particle optics (10 atoms, 256 k-points, 128-point k-mesh for the optics, 162 bands, k·p interpolation between the k-points): 2.7 min on 4 vCPUs (AMD EPYC)."]}}